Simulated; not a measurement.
{"material": "amorphous SiO₂/largely crystalline HfO₂ with an oxide layer of 75% Rb and 25% Mg", "family": "dipole layers between amorphous silica and largely crystalline hafnia", "design": {"dopant": "Rb", "codopant": "Mg", "share": 25}, "added_cations_1e14_per_cm2": {"Mg": 1.81, "Rb": 5.44}, "method": "Learned potentials made this structure. NEP89 quenched the two films, and PET-MAD relaxed them, and then, with every mass set to 25 u, melted the middle of the stack at 5000 K, held it at 3200 K for 4.5 ps, cooled it to 1400 K in 9 ps and then to 100 K, and relaxed it. r²SCAN at 500 eV (PAW, Γ point, dipole correction) then relaxed it for up to 12 steps, towards 0.12 eV/Å. Atoms tagged 0 stayed where the potentials put them, and those tagged 2 moved as one body. The undoped stacks' and crystalline oxides' values were calculated beforehand in the DFT code, with the same PAW files. A threshold shift is the vacuum step of a blank, which is the same stack with a layer of HfO₂, less this stack's.", "check_against_measurements": "This method missed its check: for six elements, differences between mean shifts were 0.32 V off, where 0.25 was allowed and predicting no change gives 0.44. That supports a large change's direction, and not its size. The other quantities are unchecked. No measured shift was compared for Rb.", "limits": "There is no silicon channel, gate metal or fixed charge, and the layer was put at the interface by hand. The potentials have no explicit long-range electrostatics. PET-MAD's energies favour large dipoles more than r²SCAN's do, so it probably exaggerates differences between layers. The slab's free faces can set its gap. The melt's height is fixed by an assumed volume for each oxide, which the added thickness mostly repeats.", "note": "This is one small glass. Its step scatters from glass to glass by 0.6 to 1.2 V, depending on the layer, so only the mean of many is a prediction. A state's shares are as the DFT code divides it among the atoms, and another division would give other shares.", "zero_of_the_shifts": "The blank only adds HfO₂ to HfO₂, which should shift nothing, yet its vacuum step lies 0.26 ± 0.05 V from that of the stack with no layer, for an unknown cause. So the zero of these shifts is unsure by about that much, and those from the blank were mostly more negative than the measured ones.", "threshold_shift_of_all_cells_V": {"mean": -1.719, "standard_error": 0.12, "cells": 122, "mean_from_the_stack_with_no_layer": -1.463}, "r2SCAN": {"vacuum_step_hafnia_less_silica_eV": 0.778, "slab_gap_eV": 3.029, "highest_filled_state_shares": {"Si": 0.0, "O": 0.95, "Hf": 0.04, "Rb": 0.01, "Mg": 0.0}, "lowest_empty_state_shares": {"Si": 0.23, "O": 0.67, "Hf": 0.01, "Rb": 0.09, "Mg": 0.01}, "threshold_shift_V": -2.695, "largest_force_left_eV_per_angstrom": 0.097, "dopants": {"Mg": {"effective_coordination_number": 3.98, "oxygen_bond_angstrom": 1.983, "share_of_its_oxygens_on_Si": 0.14, "share_of_its_oxygens_on_Hf": 0.86}, "Rb": {"effective_coordination_number": 4.62, "oxygen_bond_angstrom": 2.831, "share_of_its_oxygens_on_Si": 0.29, "share_of_its_oxygens_on_Hf": 0.71}}, "Si_O_Si_bridges": 47, "oxygens_on_one_Si": 2, "O_O_bonds": 0}, "structure_from_the_learned_potentials": {"cell_angstrom": [10.5, 10.5, 29.0], "elements": "Si Si O O Si O Si O O O O O Si O O O Si O O O O Si O O Si O O O O O Si O O O O O O Si O O Si O O O Si O O O O O O Si O Si O O O Si O Si Si O Si Si Si Si Si O Si O Si O O O O Hf O Hf O O Hf O O Hf Hf Hf O Hf Hf O Hf O O O O O O O O Hf Hf O O O Hf Hf O Hf O O O O O Hf O O Hf Hf O O O Hf O O O O O Hf O O O Hf Hf O O O O Hf Hf Hf O O O O Rb Rb Rb Rb O O Rb Mg Mg O O Rb O", "tags": "1110110010101001010011110011100110001110111001110010000001111010000001102221222211111211211112222121222122122211211222111121112111222122112121211111111111111", "positions_angstrom": [[10.206, 7.118, 12.807], [10.006, 4.395, 11.267], [9.24, 7.714, 9.984], [8.092, 8.083, 7.69], [0.195, 2.759, 8.979], [8.592, 7.414, 12.561], [3.524, 4.917, 7.716], [3.116, 3.634, 6.772], [1.832, 9.535, 10.132], [4.098, 6.416, 5.224], [4.244, 3.289, 11.401], [0.769, 2.7, 5.795], [1.448, 9.389, 11.706], [2.774, 8.664, 6.194], [2.64, 6.227, 7.357], [7.667, 1.348, 9.618], [5.498, 5.743, 5.856], [0.252, 4.132, 9.857], [1.29, 6.825, 5.268], [4.812, 10.078, 5.788], [4.296, 8.578, 10.376], [4.36, 4.766, 10.587], [0.079, 5.714, 11.958], [3.69, 0.672, 10.707], [6.309, 0.128, 5.982], [5.06, 5.32, 7.363], [5.139, 7.816, 12.971], [3.904, 6.098, 11.422], [3.413, 4.614, 9.294], [6.863, 2.955, 7.426], [2.055, 2.389, 6.751], [5.218, 2.102, 9.229], [2.724, 8.603, 12.392], [10.346, 6.828, 7.609], [1.585, 2.335, 8.309], [8.13, 5.674, 8.704], [0.883, 0.409, 12.201], [7.49, 0.604, 11.059], [6.08, 1.269, 11.615], [6.619, 6.899, 5.8], [10.268, 1.467, 11.621], [10.357, 1.559, 10.013], [6.929, 6.899, 10.705], [3.594, 10.123, 8.223], [2.75, 7.057, 5.963], [8.38, 4.566, 11.065], [5.932, 4.683, 10.15], [7.49, 9.487, 11.04], [6.418, 1.572, 5.223], [9.166, 7.465, 5.368], [8.742, 1.034, 12.011], [3.431, 10.082, 6.617], [10.021, 4.987, 5.858], [7.791, 7.989, 6.083], [2.642, 0.963, 6.253], [6.151, 4.342, 5.249], [6.517, 0.387, 7.567], [4.081, 7.769, 11.817], [0.226, 8.425, 11.98], [3.4, 9.826, 9.794], [4.783, 1.848, 10.765], [9.66, 3.036, 7.778], [7.343, 5.446, 10.113], [9.029, 7.041, 8.53], [10.364, 6.546, 5.998], [6.956, 3.012, 5.792], [6.589, 1.735, 8.453], [8.534, 3.008, 5.396], [9.867, 3.431, 6.203], [10.354, 3.034, 12.178], [8.071, 7.976, 11.125], [7.341, 9.453, 5.53], [5.942, 7.438, 23.771], [8.334, 9.187, 21.764], [3.134, 0.437, 23.718], [1.712, 3.597, 17.494], [5.613, 2.188, 21.96], [9.751, 0.434, 22.249], [5.942, 0.438, 23.771], [3.085, 9.188, 21.761], [0.07, 5.629, 19.321], [9.303, 0.42, 20.124], [3.246, 5.047, 17.511], [7.235, 2.966, 16.728], [5.362, 2.282, 19.203], [7.086, 9.187, 23.348], [1.789, 4.29, 19.688], [8.948, 2.299, 19.288], [4.5, 7.438, 22.244], [6.959, 7.96, 19.407], [2.536, 8.738, 19.748], [5.781, 9.717, 17.363], [7.368, 8.948, 15.113], [5.613, 5.687, 21.959], [3.084, 2.188, 21.762], [0.692, 0.434, 23.774], [3.084, 5.691, 21.762], [7.154, 1.377, 18.399], [8.382, 3.938, 23.723], [7.176, 5.594, 19.773], [1.838, 5.684, 23.349], [5.942, 3.938, 23.773], [0.363, 9.186, 21.961], [9.065, 2.956, 17.402], [7.087, 5.687, 23.349], [1.837, 2.185, 23.349], [5.134, 7.1, 16.326], [7.087, 2.186, 23.349], [0.692, 3.935, 23.777], [3.133, 3.937, 23.717], [8.623, 5.82, 18.605], [4.221, 7.473, 20.111], [8.334, 2.188, 21.765], [5.244, 7.984, 18.154], [3.396, 8.835, 18.018], [3.134, 7.438, 23.72], [9.75, 7.435, 22.249], [4.501, 3.938, 22.245], [4.37, 0.722, 20.142], [5.331, 3.063, 17.366], [5.517, 5.854, 18.651], [3.406, 5.501, 19.487], [0.362, 5.685, 21.962], [0.555, 2.209, 18.702], [6.774, 4.587, 15.714], [9.806, 7.539, 20.14], [0.362, 2.186, 21.964], [7.433, 10.219, 16.539], [4.479, 3.893, 20.192], [0.485, 5.22, 17.456], [0.694, 7.435, 23.774], [1.839, 9.184, 23.348], [9.75, 3.935, 22.25], [8.929, 9.46, 17.633], [8.383, 7.438, 23.724], [8.383, 0.436, 23.722], [7.08, 3.603, 19.559], [8.645, 9.042, 19.558], [4.502, 0.439, 22.246], [2.131, 1.78, 19.892], [5.612, 9.188, 21.958], [3.204, 2.25, 18.363], [8.334, 5.689, 21.764], [7.374, 1.464, 15.47], [2.092, 4.594, 13.771], [8.766, 6.582, 16.071], [3.753, 0.782, 16.187], [1.992, 7.298, 16.265], [1.743, 6.933, 19.397], [9.677, 3.989, 20.213], [6.915, 3.436, 13.297], [5.156, 5.103, 16.825], [5.89, 7.854, 14.717], [1.804, 2.851, 15.733], [1.567, 10.43, 19.788], [10.363, 1.1, 15.562], [0.267, 6.932, 14.24]]}, "structure_after_r2SCAN": {"cell_angstrom": [10.5, 10.5, 29.0], "elements": "Si Si O O Si O Si O O O O O Si O O O Si O O O O Si O O Si O O O O O Si O O O O O O Si O O Si O O O Si O O O O O O Si O Si O O O Si O Si Si O Si Si Si Si Si O Si O Si O O O O Hf O Hf O O Hf O O Hf Hf Hf O Hf Hf O Hf O O O O O O O O Hf Hf O O O Hf Hf O Hf O O O O O Hf O O Hf Hf O O O Hf O O O O O Hf O O O Hf Hf O O O O Hf Hf Hf O O O O Rb Rb Rb Rb O O Rb Mg Mg O O Rb O", "tags": "1110110010101001010011110011100110001110111001110010000001111010000001102221222211111211211112222121222122122211211222111121112111222122112121211111111111111", "positions_angstrom": [[10.149, 7.179, 12.822], [10.012, 4.431, 11.29], [9.223, 7.733, 9.97], [8.092, 8.083, 7.69], [0.199, 2.783, 8.996], [8.542, 7.453, 12.543], [3.524, 4.917, 7.716], [3.116, 3.634, 6.772], [1.816, 9.558, 10.114], [4.098, 6.416, 5.224], [4.239, 3.301, 11.386], [0.769, 2.7, 5.795], [1.416, 9.408, 11.688], [2.774, 8.664, 6.194], [2.64, 6.227, 7.357], [7.67, 1.369, 9.611], [5.498, 5.743, 5.856], [0.243, 4.168, 9.858], [1.29, 6.825, 5.268], [4.812, 10.078, 5.788], [4.28, 8.589, 10.363], [4.36, 4.775, 10.588], [0.05, 5.759, 11.996], [3.7, 0.683, 10.704], [6.309, 0.128, 5.982], [5.06, 5.32, 7.363], [5.098, 7.851, 12.976], [3.909, 6.113, 11.405], [3.416, 4.62, 9.287], [6.863, 2.955, 7.426], [2.055, 2.389, 6.751], [5.215, 2.1, 9.219], [2.683, 8.596, 12.356], [10.346, 6.828, 7.609], [1.585, 2.335, 8.309], [8.13, 5.674, 8.704], [0.9, 0.436, 12.178], [7.495, 0.642, 11.068], [6.092, 1.317, 11.618], [6.619, 6.899, 5.8], [10.276, 1.502, 11.642], [10.36, 1.588, 10.024], [6.911, 6.926, 10.671], [3.594, 10.123, 8.223], [2.75, 7.057, 5.963], [8.381, 4.595, 11.07], [5.93, 4.695, 10.142], [7.473, 9.524, 11.008], [6.418, 1.572, 5.223], [9.166, 7.465, 5.368], [8.752, 1.049, 12.008], [3.431, 10.082, 6.617], [10.021, 4.987, 5.858], [7.791, 7.989, 6.083], [2.642, 0.963, 6.253], [6.151, 4.342, 5.249], [6.517, 0.387, 7.567], [4.059, 7.787, 11.81], [0.18, 8.463, 11.954], [3.386, 9.84, 9.801], [4.788, 1.866, 10.766], [9.66, 3.036, 7.778], [7.341, 5.46, 10.12], [9.029, 7.041, 8.53], [10.364, 6.546, 5.998], [6.956, 3.012, 5.792], [6.589, 1.735, 8.453], [8.534, 3.008, 5.396], [9.867, 3.431, 6.203], [10.359, 3.069, 12.173], [8.044, 8.009, 11.106], [7.341, 9.453, 5.53], [5.408, 8.502, 23.963], [7.801, 10.25, 21.956], [2.601, 1.501, 23.91], [1.219, 4.652, 17.728], [5.079, 3.251, 22.152], [9.218, 1.498, 22.441], [5.408, 1.502, 23.963], [2.551, 10.252, 21.954], [-0.444, 6.726, 19.522], [8.794, 1.478, 20.285], [2.774, 6.038, 17.73], [6.647, 3.547, 16.87], [4.83, 3.314, 19.525], [6.552, 10.25, 23.54], [1.238, 5.407, 19.896], [8.314, 3.387, 19.565], [3.966, 8.501, 22.436], [6.423, 8.989, 19.578], [2.132, 9.803, 19.883], [5.486, 10.442, 17.222], [7.151, 9.274, 15.038], [5.079, 6.75, 22.151], [2.55, 3.252, 21.954], [0.159, 1.498, 23.966], [2.55, 6.754, 21.954], [6.573, 2.387, 18.774], [7.849, 5.002, 23.915], [6.719, 6.627, 19.989], [1.304, 6.748, 23.541], [5.408, 5.002, 23.965], [-0.171, 10.25, 22.153], [8.368, 3.969, 17.623], [6.553, 6.75, 23.542], [1.304, 3.249, 23.541], [4.721, 7.842, 16.452], [6.553, 3.25, 23.542], [0.158, 4.999, 23.969], [2.599, 5.001, 23.909], [8.107, 6.878, 18.745], [3.754, 8.501, 20.282], [7.8, 3.252, 21.957], [4.809, 8.861, 18.246], [3.008, 9.796, 18.122], [2.6, 8.502, 23.912], [9.216, 8.499, 22.442], [3.967, 5.002, 22.437], [3.855, 1.696, 20.341], [4.816, 3.939, 17.622], [5.048, 6.82, 18.846], [2.89, 6.56, 19.71], [-0.172, 6.749, 22.154], [-0.029, 3.332, 18.954], [6.172, 5.124, 15.735], [9.24, 8.613, 20.328], [-0.172, 3.249, 22.156], [7.145, 10.665, 16.34], [3.92, 4.959, 20.402], [0.006, 6.272, 17.67], [0.16, 8.499, 23.966], [1.305, 10.248, 23.54], [9.216, 4.999, 22.442], [8.463, 10.308, 17.781], [7.849, 8.501, 23.916], [7.85, 1.5, 23.914], [6.528, 4.646, 19.918], [8.078, 10.101, 19.747], [3.968, 1.502, 22.438], [1.502, 2.814, 20.126], [5.078, 10.252, 22.15], [2.627, 3.31, 18.665], [7.8, 6.753, 21.956], [6.989, 2.029, 15.593], [2.14, 5.043, 13.996], [8.458, 6.748, 16.06], [3.365, 1.666, 16.619], [1.587, 8.143, 16.355], [1.244, 8.05, 19.575], [9.111, 5.105, 20.408], [6.825, 3.74, 13.411], [4.705, 5.899, 17.063], [5.64, 8.148, 14.799], [1.311, 3.727, 16.053], [1.077, 11.444, 19.736], [10.34, 1.592, 16.904], [0.163, 7.059, 14.276]]}, "run_times": ["melt and quench of 2 cells with the learned potential PET-MAD, 64 runs (157 atoms): 2,213 to 6,063 s each on 4 vCPUs (AMD EPYC, Intel Xeon).", "r²SCAN relaxation, 122 runs (157 atoms): 121 to 1,077 s each on 16 vCPUs (AMD EPYC, Intel Xeon).", "HSE06 single point, 4 runs (157 atoms): 434 to 821 s each on 16 vCPUs (AMD EPYC, Intel Xeon)."]}